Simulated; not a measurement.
{"formula": "Ba4Zr3TiO12", "space_group": "I4mm", "property": "surface energy and band edges", "of": {"face": "(0 0 1)", "terminations": ["Ba4O3, with O at 0.11 Å beneath it as cut", "Zr3TiO8, with O at 1.99 Å beneath it as cut"]}, "method": {"name": "r²SCAN on a slab", "program": "dft"}, "notes": ["Those differ slightly, which adds to the error of any difference between the runs, and can by itself fail a check.", "The cut breaks 23.2 Ba–O (2.91 to 2.92 Å), 4.4 Zr–O (2.09 to 2.23 Å) and 1.5 Ti–O (2.11 Å) bonds per nm², for the two new faces together.", "The slab's two sides differ, so its energy and stress are their means, and any pair of numbers is in the order of the terminations.", "The slab is bare and stoichiometric. A learned potential (PET-OMat) chose its cut.", "The remaining notes are on the crystal's structure and ground state.", "In a wide-gap oxide of Ti, V, Nb, Ta, Mo or W, the gap in r²SCAN is typically 0 to 15% below the measured edge of absorption, by our tests."], "caution": "Some of these results are doubtful; see the notes after them.", "structure": {"cell": {"a": 8.302, "c": 8.323}, "sites": [["Ba", "8c", 0.2495, 0.2495, 0], ["Zr", "2a", 0, 0, 0.2465], ["Zr", "4b", 0, 0.5, 0.2521], ["Ti", "2a", 0, 0, 0.7446], ["O", "2a", 0, 0, -0.0012], ["O", "2a", 0, 0, 0.5141], ["O", "4b", 0, 0.5, 0.0032], ["O", "8d", 0.2421, 0, 0.7533], ["O", "8d", 0.25, 0, 0.2558]], "relaxed_in": "r²SCAN", "starting_structure": "an ordered model of a disordered alloy, made by putting other elements into a structure from the Materials Project or the Crystallography Open Database and relaxing it with the learned potential PET-OMat", "slab": {"atoms": 100, "thickness_A": 20.8, "surface_cell": {"a": 8.3, "b": 8.3, "gamma": 90.0}}}, "values": {"mean_surface_energy_J_per_m2": null, "ionisation_energy_eV": null, "electron_affinity_eV": null}, "ground_state": {"method": "r²SCAN", "program": "dft", "energy_above_hull_meV_per_atom": 10, "magnetic_order": "none"}, "notes_on_the_results": {"notes": ["As cut, the slab has an electric field inside, from a polar cut or from charge that passes between its sides, and it wasn't relaxed. Another termination of this face needn't have one. Such a field tilts a slab's levels, and makes its energy depend on its thickness. So its figures are unreliable, and none is given as a value."], "on_the_method": {"known_error": "None applies, since it gives no value."}}, "run_times": {"this_property": ["The learned potential PET-OMat, first guess at the structure, which DFT may not use (20 atoms): 8 s on 4 vCPUs (AMD EPYC).", "The learned potential PET-OMat, screening and relaxations of candidate slabs, 5 runs (at most 128 atoms): from 66 s (1 face) to 6.8 min (13 faces) on 16 vCPUs (AMD EPYC), summing to 13 min.", "r²SCAN single point, 18 runs: from 16 s (40 atoms, 9 k-points, cell with vacuum) to 8.3 min (120 atoms, 40 k-points, cell with vacuum) on 16 vCPUs (AMD EPYC), summing to 24 min.", "r²SCAN single point, 6 runs: from 11 s (20 atoms, 45 k-points) to 26 s (20 atoms, 48 k-points) on 4 vCPUs (AMD EPYC), summing to 93 s.", "r²SCAN relaxation in a fixed cell, 4 runs (cell with vacuum): from 33 s (40 atoms, 9 k-points, 7 steps) to 74 s (100 atoms, 4 k-points, 9 steps) on 16 vCPUs (AMD EPYC), summing to 3.5 min.", "r²SCAN single point with band energies, 2 runs (9 k-points, cell with vacuum): 47 s (60 atoms, bands at 20 k-points) and 1.9 min (100 atoms, bands at 16 k-points) on 16 vCPUs (AMD EPYC).", "r²SCAN single point with band energies (20 atoms, 3×3×3 k-mesh, bands at 1 k-point): 9 s on 4 vCPUs (AMD EPYC).", "HSE06 single point with band energies (20 atoms, 3×3×3 k-mesh, bands at 1 k-point): 34 s on 16 vCPUs (AMD EPYC).", "HSE06 single point, 2 runs (4 k-points, cell with vacuum): 7.6 min (40 atoms) and 16 min (60 atoms) on 16 vCPUs (AMD EPYC).", "r²SCAN single point, 2 runs (100 atoms, cell with vacuum): 1.7 min (9 k-points) and 5.8 min (49 k-points) on 16 vCPUs (AMD EPYC).", "Together these used 20 vCPU-hours.", "These runs were for 7 cuts of its faces together."]}}